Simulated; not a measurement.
{"formula": "SnO2", "space_group": "P4_2/mnm", "property": "point defect", "of": {"defect": "interstitial H"}, "method": {"name": "r²SCAN supercell at one k-point, searched from several starting structures in PBEsol, corrected for its size, and set against HSE06's band edges", "program": "VASP 6.6.1, with our DFT code for the band edges and the permittivity, and pydefect 0.10.1 for the correction", "known_error": "Hydrogen's levels were 0.07 eV from measured ones on average in eight semiconductors; formation energies were 0.5 eV off for Schottky and Frenkel pairs, nearly all in halides, and a like calculation of neutral oxygen vacancies was 0.8 eV off."}, "notes": ["Charges from +1 to −1 were calculated, in a supercell of 72 atoms whose images lie 9.5 Å apart. There, at one mean-value k-point, away from Γ, VASP relaxed ten defect structures with PBEsol, and then, with r²SCAN, the best at each charge that the defect held. A relaxation stops, often at its first step in the second functional, once it is predicted to gain under 4 meV more in the first or 8 meV in the second, and that gain is counted. One that runs out of steps may have up to 50 meV left. The size correction (after Kumagai and Oba) uses a static permittivity of 9.6 to 11.9 by axis.", "The remaining notes are on the crystal's structure and ground state.", "The gap of an oxide of Zn, Cd, In or tetravalent Sn in r²SCAN is often half the real one."], "caution": "Some of these results are doubtful; see the notes after them.", "structure": {"cell": {"a": 4.76, "c": 3.201}, "sites": [["Sn", "2a", 0, 0, 0], ["O", "4f", 0.3059, 0.3059, 0]], "relaxed_in": "r²SCAN", "starting_structure": "a calculated one from the Materials Project"}, "values": {"host_band_gap_eV": 2.84, "stable_charges": [1, 0], "transition_levels": [{"charges": "+1/0", "above_valence_band_eV": 2.82, "below_conduction_band_eV": 0.03, "kind": "shallow donor"}], "formation_energy_with_fermi_level_at_valence_band_top_eV": {"+1": -1.88, "0": 0.94}, "formation_energy_with_fermi_level_in_mid_gap_eV": -0.46, "growth_for_these_energies": {"favours_the_defect": "most", "chemical_potentials_from_elements_at_0_K_eV": {"H": -0.71}, "in_equilibrium_with": ["H₂ gas at 1000 K and 1 bar"]}}, "ground_state": {"method": "r²SCAN", "program": "our DFT code", "energy_above_hull_meV_per_atom": 0, "magnetic_order": "none"}, "notes_on_the_results": {"notes": ["Aligned by the mean electrostatic potential, HSE06's valence-band top lies 0.90 eV below r²SCAN's, and its conduction-band bottom 0.15 eV above r²SCAN's, whose gap is 1.80 eV with the supercell's settings. These values leave out spin–orbit coupling, which hardly changes the ground state's gap. Unless it is said below, a deep level stays put while those edges move, so its depth changes by that edge's shift.", "The level (+1/0) is shallow: no deeper state of its electron was found by a search that began in PBEsol, and a hydrogen-like model with a calculated band mass of 0.22 free-electron masses binds it by roughly 0.025 eV.", "At a charge of +1, it has 1 O at 1.00 Å.", "H₂ is taken as no richer than at 1000 K and 1 bar, and all else is at 0 K. Steam and hydrogen's other gaseous compounds are counted only as solids at 0 K, so in a crystal that hydrogen reduces easily the true formation energy is higher. With the Fermi level less than 1.88 eV above the valence-band top its energy is below zero, so it would form until it had pushed the Fermi level back.", "Only the nearest neighbours are listed, so longer bonds may be left out. HSE06 often makes so wide a gap too narrow, by a few tenths of an eV or, in the widest, by over 2 eV, so levels may lie further from one edge or both than is given, and one just inside the true gap may be missed. The edges' error also passes into the formation energies of charged states, and of those with a shallow or localised carrier.", "The remaining notes are on the crystal's structure and ground state.", "The crystal's relaxation began in space group Pnnm with 6 atoms in the primitive cell, and ended within 0.03 Å of the higher symmetry of space group P4_2/mnm."]}, "run_times": {"this_property": ["Our DFT code, r²SCAN single point (6 atoms, 175 k-points): 5 s on 4 vCPUs (AMD EPYC).", "Our DFT code, HSE06 single point (6 atoms, 175 k-points): 10 s on 16 vCPUs (AMD EPYC).", "Our DFT code, r²SCAN single point with band energies (6 atoms, 250 k-points, bands at 4 k-points): 5 s on 4 vCPUs (AMD EPYC).", "Our DFT code, r²SCAN DFPT Γ-point phonons, permittivity and Born charges with their ground state (6 atoms, 192 k-points, further k-points of its own for the field's response): 42 s on 4 vCPUs (AMD EPYC).", "pydefect, finite-size charge corrections, 10 runs: 2 s each on 4 vCPUs (AMD EPYC), summing to 20 s.", "Its runs, timed or not, include those on the perfect crystal, and any on an element, but not those behind its hull of competing phases."]}}